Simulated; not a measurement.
{"material": "monolayer WSi₂N₄ on Pb(111)", "family": "contacts to monolayer semiconductors", "design": {"channel": "WSi2N4", "contact": "Pb", "face": null}, "system": "monolayer WSi₂N₄ on Pb(111)", "channel": "WSi₂N₄", "contact": "Pb", "contact_structure": "fcc", "contact_face": "(111)", "method": "One unstrained sheet on a slab of the contact, relaxed in r²SCAN+rVV10 by our DFT code, with 0.1 eV of Gaussian smearing, from a structure that the learned potential PET-MAD had chosen and relaxed. The free sheet's HSE06 band edges, with spin–orbit shifts from r²SCAN in VASP, are placed by the electrostatic potential at the sheet's innermost atoms. The values are the cells' weighted mean.", "check_against_measurements": {"summary": "Against published spectra of 18 monolayers on clean conductors (such as those of Bruix et al.), hole barriers were 0.20 eV off (root mean square, and 0.64 at worst), and the change from one channel to another 0.13 eV off, while three monolayer transistors' electron barriers (Xing et al. and Liu et al.) were 0.16 to 0.63 eV under the calculated ones. The change from one contact to another is much less sure: in those spectra it was 0.23 eV off, no better than predicting no change (0.20), and in devices, mostly of thicker flakes that were calculated as one sheet, it was 0.34 eV off against 0.42, a gain that rests on one laboratory's series, with only 5 of 14 large calculated changes measured at half their size or more. One more measured contact gave no result, as its relaxation didn't settle. A later comparison, with one spectrum each of MoSSe, WSSe, PtTe₂, phosphorene, arsenene and PbI₂ (such as that of Sakano et al.), was worse: their hole barriers were 0.38 eV off (0.73 for phosphorene), and a change of channel 0.41 eV, against 0.73 for predicting none. Beyond those, only the dichalcogenides of Mo and W, PtSe₂, InSe and GaSe were compared. The other properties, the metallic compounds and most of the other contacts weren't.", "properties": {"electron barrier": {"bar": "missed, with an error of 0.23 eV in a change of contact in spectra, against 0.20 for predicting no change, though it met the bar in devices and, over all the spectra, for a change of channel", "least_change_taken_as_resolved": "0.45 eV"}, "hole barrier": {"bar": "missed, with an error of 0.23 eV in a change of contact in spectra, against 0.20 for predicting no change, though it met the bar in devices and, over all the spectra, for a change of channel", "least_change_taken_as_resolved": "0.45 eV"}}, "failed": {"a barrier's change between two contacts, against spectra": "an error in a change of 0.23 eV, against a bar of 0.40 and 0.20 for predicting no change, though it beat that against devices"}}, "limits": "This is an ideal, clean and static contact to an undoped sheet, unlike a metal that is evaporated straight onto one. The free sheet's edges are moved rigidly, which leaves out the contact's screening of the gap and the mixing of their states. Barriers read from transistors can be far lower. Only pure Fe, Co and Ni have spin, and no charge density wave is looked for, though a contact's free top layer can relax into one. The sheet can shift one thin slab's work function by up to about 0.3 eV.", "definitions": "The electron barrier is the sheet's conduction edge less the Fermi level, and the hole barrier the Fermi level less its valence edge. The spacing is between the two facing planes of atoms. The work of separation parts the two without letting either relax.", "free_sheet": {"structure": "MoSi₂N₄ type (α₁)", "lattice_A": [2.892, 2.892], "ionisation_energy_eV": 5.548, "electron_affinity_eV": 2.854}, "values": {"electron_barrier_eV": 0.648, "hole_barrier_eV": 2.046, "work_function_of_slab_underside_eV": 3.8, "vacuum_level_change_on_adding_sheet_eV": -0.3, "rigid_work_of_separation_J_per_m2": 0.315, "spacing_between_outer_planes_A": 3.581}, "cells": [{"contact_thickness": "4 planes", "contact_strains": [-0.0078, -0.0078], "area_A2": 94.15, "weight": 0.5, "values": {"electron_barrier_eV": 0.79, "hole_barrier_eV": 1.904, "work_function_of_slab_underside_eV": 3.956, "vacuum_level_change_on_adding_sheet_eV": -0.315, "rigid_work_of_separation_J_per_m2": 0.308, "spacing_between_outer_planes_A": 3.589}, "largest_force_eV_per_A": 0.035, "structure_from_learned_potential": {"cell_A": [[-2.892, 10.018, 0.0], [-7.23, -7.513, 0.0], [0.0, 0.0, 33.069]], "symbols": ["W", "N", "Si", "N", "N", "Si", "N", "W", "N", "Si", "N", "N", "Si", "N", "W", "N", "Si", "N", "N", "Si", "N", "W", "N", "Si", "N", "N", "Si", "N", "W", "N", "Si", "N", "N", "Si", "N", "W", "N", "Si", "N", "N", "Si", "N", "W", "N", "Si", "N", "N", "Si", "N", "W", "N", "Si", "N", "N", "Si", "N", "W", "N", "Si", "N", "N", "Si", "N", "W", "N", "Si", "N", "N", "Si", "N", "W", "N", "Si", "N", "N", "Si", "N", "W", "N", "Si", "N", "N", "Si", "N", "W", "N", "Si", "N", "N", "Si", "N", "Pb", "Pb", "Pb", "Pb", "Pb", "Pb", "Pb", "Pb", "Pb", "Pb", "Pb", "Pb", "Pb", "Pb", "Pb", "Pb", "Pb", "Pb", "Pb", "Pb", "Pb", "Pb", "Pb", "Pb", "Pb", "Pb", "Pb", "Pb", "Pb", "Pb", "Pb", "Pb", "Pb", "Pb", "Pb", "Pb"], "positions_A": [[-8.511, 3.332, 22.565], [-8.512, 5.001, 23.834], [-8.512, 4.999, 25.561], [-7.066, 4.165, 26.069], [-8.511, 5.001, 21.293], [-8.51, 5.001, 19.576], [-7.064, 4.166, 19.061], [-9.957, 5.836, 22.565], [-9.958, 7.506, 23.834], [-9.958, 7.504, 25.561], [-8.512, 6.669, 26.069], [-9.958, 7.505, 21.292], [-9.954, 7.505, 19.574], [-8.509, 6.671, 19.061], [-11.403, 8.34, 22.565], [-11.404, 10.01, 23.834], [-11.404, 10.008, 25.561], [-9.958, 9.174, 26.069], [-11.404, 10.01, 21.293], [-11.401, 10.01, 19.577], [-9.956, 9.175, 19.061], [-7.065, 5.836, 22.565], [-7.066, 7.506, 23.834], [-7.066, 7.503, 25.561], [-5.62, 6.669, 26.069], [-7.065, 7.506, 21.292], [-7.064, 7.507, 19.574], [-5.618, 6.671, 19.06], [-8.511, 8.341, 22.565], [-8.512, 10.01, 23.834], [-8.512, 10.008, 25.561], [-7.066, 9.174, 26.069], [-8.512, 10.011, 21.292], [-8.51, 10.009, 19.575], [-7.064, 9.176, 19.062], [-9.957, 10.845, 22.565], [-9.958, 12.514, 23.834], [-9.958, 12.512, 25.561], [-8.512, 11.678, 26.069], [-9.957, 12.515, 21.293], [-9.956, 12.513, 19.576], [-8.51, 11.679, 19.06], [-5.62, 8.341, 22.565], [-5.621, 10.01, 23.834], [-5.62, 10.008, 25.561], [-4.174, 9.174, 26.069], [-5.619, 10.011, 21.293], [-5.618, 10.01, 19.576], [-4.173, 9.176, 19.063], [-7.066, 10.845, 22.565], [-7.066, 12.514, 23.834], [-7.066, 12.512, 25.561], [-5.62, 11.678, 26.069], [-7.066, 12.515, 21.292], [-7.064, 12.513, 19.575], [-5.618, 11.68, 19.06], [-8.511, 13.349, 22.565], [-8.512, 15.019, 23.834], [-8.512, 15.017, 25.561], [-7.066, 14.182, 26.068], [-8.511, 15.019, 21.293], [-8.511, 15.019, 19.576], [-7.064, 14.184, 19.059], [-2.728, 8.341, 22.566], [-2.728, 10.01, 23.835], [-2.729, 10.008, 25.562], [-1.282, 9.174, 26.069], [-2.728, 10.01, 21.293], [-2.726, 10.01, 19.575], [-1.28, 9.174, 19.063], [-4.174, 10.845, 22.565], [-4.174, 12.515, 23.834], [-4.175, 12.512, 25.561], [-2.728, 11.678, 26.069], [-4.174, 12.515, 21.293], [-4.17, 12.514, 19.576], [-2.725, 11.68, 19.063], [-5.62, 13.349, 22.565], [-5.62, 15.019, 23.834], [-5.62, 15.017, 25.561], [-4.174, 14.183, 26.069], [-5.62, 15.019, 21.292], [-5.616, 15.02, 19.575], [-4.172, 14.184, 19.059], [-7.065, 15.854, 22.565], [-7.066, 17.523, 23.834], [-7.066, 17.521, 25.561], [-5.62, 16.687, 26.069], [-7.065, 17.523, 21.293], [-7.064, 17.525, 19.577], [-5.618, 16.69, 19.059], [-1.946, 6.678, 15.667], [-4.334, 4.172, 15.702], [-0.96, 3.354, 15.663], [-6.741, 1.666, 15.657], [-3.364, 0.846, 15.662], [-0.002, -0.0, 15.63], [-5.787, -1.662, 15.674], [-2.423, -2.51, 15.668], [-4.813, -5.016, 15.655], [-8.676, 1.113, 12.885], [-3.856, 6.122, 12.885], [-7.712, -2.226, 12.885], [-6.266, 3.618, 12.885], [-2.892, 2.783, 12.885], [-6.748, -5.565, 12.885], [-5.302, 0.278, 12.885], [-1.928, -0.556, 12.885], [-4.338, -3.061, 12.885], [-8.194, 3.061, 9.77], [-3.374, 8.07, 9.77], [-7.23, -0.278, 9.77], [-5.784, 5.565, 9.77], [-2.41, 4.731, 9.77], [-6.266, -3.618, 9.77], [-4.82, 2.226, 9.77], [-1.446, 1.391, 9.77], [-3.856, -1.113, 9.77], [-4.82, -5.009, 7.0], [-7.23, -7.513, 7.0], [-6.748, 1.67, 7.0], [-2.41, -2.504, 7.0], [-1.928, 6.678, 7.0], [-5.784, -1.67, 7.0], [-4.338, 4.174, 7.0], [-0.964, 3.339, 7.0], [-3.374, 0.835, 7.0]]}, "structure_after_dft": {"cell_A": [[-2.892, 10.018, 0.0], [-7.23, -7.513, 0.0], [0.0, 0.0, 33.069]], "symbols": ["W", "N", "Si", "N", "N", "Si", "N", "W", "N", "Si", "N", "N", "Si", "N", "W", "N", "Si", "N", "N", "Si", "N", "W", "N", "Si", "N", "N", "Si", "N", "W", "N", "Si", "N", "N", "Si", "N", "W", "N", "Si", "N", "N", "Si", "N", "W", "N", "Si", "N", "N", "Si", "N", "W", "N", "Si", "N", "N", "Si", "N", "W", "N", "Si", "N", "N", "Si", "N", "W", "N", "Si", "N", "N", "Si", "N", "W", "N", "Si", "N", "N", "Si", "N", "W", "N", "Si", "N", "N", "Si", "N", "W", "N", "Si", "N", "N", "Si", "N", "Pb", "Pb", "Pb", "Pb", "Pb", "Pb", "Pb", "Pb", "Pb", "Pb", "Pb", "Pb", "Pb", "Pb", "Pb", "Pb", "Pb", "Pb", "Pb", "Pb", "Pb", "Pb", "Pb", "Pb", "Pb", "Pb", "Pb", "Pb", "Pb", "Pb", "Pb", "Pb", "Pb", "Pb", "Pb", "Pb"], "positions_A": [[-8.521, 3.319, 22.588], [-8.521, 4.988, 23.838], [-8.522, 4.988, 25.572], [-7.076, 4.153, 26.065], [-8.521, 4.989, 21.337], [-8.52, 4.99, 19.603], [-7.074, 4.156, 19.111], [-9.967, 5.823, 22.587], [-9.967, 7.493, 23.838], [-9.968, 7.492, 25.572], [-8.522, 6.658, 26.065], [-9.967, 7.493, 21.337], [-9.965, 7.494, 19.603], [-8.519, 6.66, 19.112], [-11.413, 8.328, 22.587], [-11.413, 9.997, 23.838], [-11.414, 9.997, 25.572], [-9.968, 9.162, 26.065], [-11.413, 9.998, 21.337], [-11.41, 9.999, 19.603], [-9.965, 9.164, 19.112], [-7.075, 5.824, 22.587], [-7.075, 7.493, 23.838], [-7.076, 7.492, 25.572], [-5.63, 6.658, 26.065], [-7.074, 7.493, 21.337], [-7.074, 7.495, 19.603], [-5.627, 6.66, 19.111], [-8.521, 8.328, 22.587], [-8.521, 9.997, 23.838], [-8.522, 9.997, 25.572], [-7.076, 9.162, 26.065], [-8.521, 9.998, 21.337], [-8.52, 9.998, 19.603], [-7.074, 9.164, 19.112], [-9.967, 10.832, 22.587], [-9.967, 12.502, 23.838], [-9.968, 12.501, 25.572], [-8.522, 11.666, 26.065], [-9.967, 12.503, 21.337], [-9.966, 12.504, 19.603], [-8.52, 11.668, 19.111], [-5.629, 8.328, 22.587], [-5.63, 9.997, 23.838], [-5.63, 9.997, 25.572], [-4.184, 9.162, 26.065], [-5.629, 9.998, 21.337], [-5.628, 9.998, 19.603], [-4.182, 9.164, 19.111], [-7.075, 10.832, 22.587], [-7.075, 12.502, 23.837], [-7.076, 12.501, 25.572], [-5.63, 11.666, 26.065], [-7.075, 12.503, 21.336], [-7.074, 12.503, 19.602], [-5.628, 11.668, 19.111], [-8.521, 13.337, 22.587], [-8.521, 15.006, 23.837], [-8.522, 15.006, 25.572], [-7.076, 14.171, 26.065], [-8.52, 15.007, 21.336], [-8.52, 15.008, 19.602], [-7.073, 14.173, 19.108], [-2.737, 8.328, 22.588], [-2.738, 9.997, 23.838], [-2.738, 9.997, 25.572], [-1.292, 9.162, 26.065], [-2.737, 9.998, 21.337], [-2.736, 9.999, 19.602], [-1.29, 9.164, 19.111], [-4.183, 10.832, 22.588], [-4.184, 12.502, 23.838], [-4.184, 12.501, 25.572], [-2.738, 11.667, 26.065], [-4.183, 12.502, 21.337], [-4.182, 12.502, 19.603], [-2.736, 11.668, 19.111], [-5.629, 13.337, 22.587], [-5.63, 15.006, 23.837], [-5.63, 15.006, 25.572], [-4.184, 14.171, 26.065], [-5.629, 15.006, 21.336], [-5.627, 15.007, 19.602], [-4.181, 14.172, 19.111], [-7.075, 15.841, 22.587], [-7.075, 17.51, 23.838], [-7.076, 17.51, 25.572], [-5.63, 16.675, 26.065], [-7.074, 17.511, 21.337], [-7.073, 17.512, 19.603], [-5.627, 16.677, 19.111], [-1.942, 6.678, 15.527], [-4.334, 4.171, 15.526], [-0.966, 3.356, 15.524], [-6.737, 1.655, 15.52], [-3.364, 0.845, 15.524], [0.001, 0.004, 15.513], [-5.78, -1.673, 15.518], [-2.414, -2.509, 15.521], [-4.807, -5.021, 15.522], [-8.676, 1.113, 12.796], [-3.856, 6.122, 12.796], [-7.712, -2.226, 12.796], [-6.266, 3.618, 12.796], [-2.892, 2.783, 12.796], [-6.748, -5.565, 12.796], [-5.302, 0.278, 12.796], [-1.928, -0.556, 12.796], [-4.338, -3.061, 12.796], [-8.194, 3.061, 9.79], [-3.374, 8.07, 9.79], [-7.23, -0.278, 9.79], [-5.784, 5.565, 9.79], [-2.41, 4.731, 9.79], [-6.266, -3.618, 9.79], [-4.82, 2.226, 9.79], [-1.446, 1.391, 9.79], [-3.856, -1.113, 9.79], [-4.82, -5.009, 7.061], [-7.23, -7.513, 7.061], [-6.748, 1.67, 7.061], [-2.41, -2.504, 7.061], [-1.928, 6.678, 7.061], [-5.784, -1.67, 7.061], [-4.338, 4.174, 7.061], [-0.964, 3.339, 7.061], [-3.374, 0.835, 7.061]]}}, {"contact_thickness": "5 planes", "contact_strains": [-0.0078, -0.0078], "area_A2": 94.15, "weight": 0.5, "values": {"electron_barrier_eV": 0.505, "hole_barrier_eV": 2.189, "work_function_of_slab_underside_eV": 3.644, "vacuum_level_change_on_adding_sheet_eV": -0.285, "rigid_work_of_separation_J_per_m2": 0.322, "spacing_between_outer_planes_A": 3.573}, "largest_force_eV_per_A": 0.038, "structure_from_learned_potential": {"cell_A": [[-2.892, 10.018, 0.0], [-7.23, -7.513, 0.0], [0.0, 0.0, 35.922]], "symbols": ["W", "N", "Si", "N", "N", "Si", "N", "W", "N", "Si", "N", "N", "Si", "N", "W", "N", "Si", "N", "N", "Si", "N", "W", "N", "Si", "N", "N", "Si", "N", "W", "N", "Si", "N", "N", "Si", "N", "W", "N", "Si", "N", "N", "Si", "N", "W", "N", "Si", "N", "N", "Si", "N", "W", "N", "Si", "N", "N", "Si", "N", "W", "N", "Si", "N", "N", "Si", "N", "W", "N", "Si", "N", "N", "Si", "N", "W", "N", "Si", "N", "N", "Si", "N", "W", "N", "Si", "N", "N", "Si", "N", "W", "N", "Si", "N", "N", "Si", "N", "Pb", "Pb", "Pb", "Pb", "Pb", "Pb", "Pb", "Pb", "Pb", "Pb", "Pb", "Pb", "Pb", "Pb", "Pb", "Pb", "Pb", "Pb", "Pb", "Pb", "Pb", "Pb", "Pb", "Pb", "Pb", "Pb", "Pb", "Pb", "Pb", "Pb", "Pb", "Pb", "Pb", "Pb", "Pb", "Pb", "Pb", "Pb", "Pb", "Pb", "Pb", "Pb", "Pb", "Pb", "Pb"], "positions_A": [[-8.511, 3.33, 25.419], [-8.512, 5.0, 26.688], [-8.513, 4.998, 28.414], [-7.066, 4.163, 28.922], [-8.511, 5.0, 24.146], [-8.51, 5.0, 22.43], [-7.064, 4.165, 21.913], [-9.957, 5.834, 25.418], [-9.958, 7.504, 26.687], [-9.958, 7.502, 28.414], [-8.512, 6.668, 28.922], [-9.958, 7.504, 24.145], [-9.954, 7.504, 22.428], [-8.509, 6.669, 21.914], [-11.403, 8.339, 25.418], [-11.404, 10.008, 26.688], [-11.404, 10.006, 28.414], [-9.958, 9.172, 28.922], [-11.404, 10.008, 24.146], [-11.401, 10.009, 22.43], [-9.956, 9.173, 21.914], [-7.065, 5.835, 25.418], [-7.067, 7.504, 26.687], [-7.067, 7.502, 28.414], [-5.62, 6.668, 28.922], [-7.065, 7.504, 24.145], [-7.065, 7.506, 22.428], [-5.618, 6.671, 21.911], [-8.512, 8.339, 25.418], [-8.512, 10.008, 26.687], [-8.512, 10.006, 28.414], [-7.066, 9.172, 28.922], [-8.512, 10.009, 24.145], [-8.51, 10.008, 22.428], [-7.064, 9.175, 21.914], [-9.958, 10.844, 25.419], [-9.958, 12.513, 26.688], [-9.958, 12.511, 28.414], [-8.512, 11.677, 28.922], [-9.957, 12.514, 24.146], [-9.957, 12.512, 22.43], [-8.511, 11.678, 21.912], [-5.62, 8.339, 25.418], [-5.621, 10.008, 26.688], [-5.621, 10.006, 28.414], [-4.174, 9.172, 28.922], [-5.619, 10.009, 24.146], [-5.618, 10.008, 22.43], [-4.173, 9.175, 21.915], [-7.066, 10.844, 25.418], [-7.066, 12.513, 26.687], [-7.066, 12.511, 28.414], [-5.62, 11.677, 28.922], [-7.066, 12.514, 24.144], [-7.064, 12.511, 22.428], [-5.618, 11.678, 21.912], [-8.512, 13.348, 25.418], [-8.512, 15.017, 26.687], [-8.513, 15.015, 28.414], [-7.066, 14.181, 28.921], [-8.511, 15.018, 24.145], [-8.512, 15.018, 22.429], [-7.064, 14.183, 21.909], [-2.728, 8.339, 25.419], [-2.729, 10.008, 26.688], [-2.729, 10.006, 28.415], [-1.282, 9.172, 28.922], [-2.728, 10.009, 24.146], [-2.726, 10.008, 22.429], [-1.281, 9.173, 21.916], [-4.174, 10.844, 25.419], [-4.175, 12.513, 26.687], [-4.175, 12.511, 28.414], [-2.728, 11.677, 28.922], [-4.174, 12.513, 24.146], [-4.17, 12.512, 22.43], [-2.725, 11.678, 21.916], [-5.62, 13.348, 25.418], [-5.621, 15.017, 26.687], [-5.621, 15.016, 28.414], [-4.174, 14.181, 28.922], [-5.62, 15.017, 24.144], [-5.616, 15.018, 22.428], [-4.171, 14.182, 21.911], [-7.065, 15.852, 25.418], [-7.067, 17.521, 26.687], [-7.067, 17.52, 28.414], [-5.62, 16.685, 28.922], [-7.065, 17.522, 24.146], [-7.064, 17.524, 22.43], [-5.618, 16.688, 21.911], [-1.951, 6.679, 18.553], [-4.326, 4.167, 18.592], [-0.954, 3.361, 18.544], [-6.727, 1.659, 18.538], [-3.35, 0.846, 18.545], [0.002, -0.005, 18.502], [-5.784, -1.664, 18.553], [-2.425, -2.522, 18.55], [-4.806, -5.027, 18.535], [-8.676, 1.113, 15.743], [-3.856, 6.122, 15.743], [-7.712, -2.226, 15.743], [-6.266, 3.618, 15.743], [-2.892, 2.783, 15.743], [-6.748, -5.565, 15.743], [-5.302, 0.278, 15.743], [-1.928, -0.556, 15.743], [-4.338, -3.061, 15.743], [-8.194, 3.061, 12.777], [-3.374, 8.07, 12.777], [-7.23, -0.278, 12.777], [-5.784, 5.565, 12.777], [-2.41, 4.731, 12.777], [-6.266, -3.618, 12.777], [-4.82, 2.226, 12.777], [-1.446, 1.391, 12.777], [-3.856, -1.113, 12.777], [-4.82, -5.009, 9.801], [-7.23, -7.513, 9.801], [-6.748, 1.67, 9.801], [-2.41, -2.504, 9.801], [-1.928, 6.678, 9.801], [-5.784, -1.67, 9.801], [-4.338, 4.174, 9.801], [-0.964, 3.339, 9.801], [-3.374, 0.835, 9.801], [-4.338, -3.061, 7.0], [-6.748, -5.565, 7.0], [-6.266, 3.618, 7.0], [-1.928, -0.556, 7.0], [-8.676, 1.113, 7.0], [-5.302, 0.278, 7.0], [-3.856, 6.122, 7.0], [-7.712, -2.226, 7.0], [-2.892, 2.783, 7.0]]}, "structure_after_dft": {"cell_A": [[-2.892, 10.018, 0.0], [-7.23, -7.513, 0.0], [0.0, 0.0, 35.922]], "symbols": ["W", "N", "Si", "N", "N", "Si", "N", "W", "N", "Si", "N", "N", "Si", "N", "W", "N", "Si", "N", "N", "Si", "N", "W", "N", "Si", "N", "N", "Si", "N", "W", "N", "Si", "N", "N", "Si", "N", "W", "N", "Si", "N", "N", "Si", "N", "W", "N", "Si", "N", "N", "Si", "N", "W", "N", "Si", "N", "N", "Si", "N", "W", "N", "Si", "N", "N", "Si", "N", "W", "N", "Si", "N", "N", "Si", "N", "W", "N", "Si", "N", "N", "Si", "N", "W", "N", "Si", "N", "N", "Si", "N", "W", "N", "Si", "N", "N", "Si", "N", "Pb", "Pb", "Pb", "Pb", "Pb", "Pb", "Pb", "Pb", "Pb", "Pb", "Pb", "Pb", "Pb", "Pb", "Pb", "Pb", "Pb", "Pb", "Pb", "Pb", "Pb", "Pb", "Pb", "Pb", "Pb", "Pb", "Pb", "Pb", "Pb", "Pb", "Pb", "Pb", "Pb", "Pb", "Pb", "Pb", "Pb", "Pb", "Pb", "Pb", "Pb", "Pb", "Pb", "Pb", "Pb"], "positions_A": [[-8.518, 3.322, 25.422], [-8.518, 4.992, 26.672], [-8.519, 4.992, 28.406], [-7.073, 4.157, 28.899], [-8.518, 4.992, 24.171], [-8.517, 4.994, 22.438], [-7.071, 4.159, 21.946], [-9.964, 5.827, 25.422], [-9.964, 7.496, 26.672], [-9.965, 7.496, 28.406], [-8.519, 6.661, 28.899], [-9.964, 7.497, 24.172], [-9.962, 7.498, 22.438], [-8.516, 6.663, 21.946], [-11.41, 8.331, 25.422], [-11.41, 10.001, 26.672], [-11.411, 10.0, 28.406], [-9.965, 9.166, 28.899], [-11.41, 10.001, 24.172], [-11.408, 10.003, 22.438], [-9.962, 9.167, 21.946], [-7.072, 5.827, 25.422], [-7.072, 7.496, 26.672], [-7.073, 7.496, 28.406], [-5.627, 6.661, 28.899], [-7.072, 7.497, 24.172], [-7.071, 7.498, 22.438], [-5.625, 6.663, 21.946], [-8.518, 8.331, 25.422], [-8.518, 10.001, 26.672], [-8.519, 10.0, 28.406], [-7.073, 9.166, 28.899], [-8.518, 10.001, 24.172], [-8.517, 10.002, 22.438], [-7.071, 9.167, 21.946], [-9.964, 10.836, 25.422], [-9.964, 12.505, 26.672], [-9.965, 12.505, 28.406], [-8.519, 11.67, 28.899], [-9.964, 12.506, 24.171], [-9.963, 12.507, 22.438], [-8.517, 11.672, 21.946], [-5.626, 8.331, 25.422], [-5.626, 10.001, 26.672], [-5.627, 10.0, 28.406], [-4.181, 9.166, 28.899], [-5.626, 10.001, 24.171], [-5.625, 10.001, 22.438], [-4.179, 9.167, 21.945], [-7.072, 10.836, 25.422], [-7.072, 12.505, 26.672], [-7.073, 12.505, 28.406], [-5.627, 11.67, 28.899], [-7.072, 12.506, 24.171], [-7.071, 12.506, 22.438], [-5.625, 11.671, 21.946], [-8.518, 13.34, 25.422], [-8.518, 15.009, 26.672], [-8.519, 15.009, 28.406], [-7.073, 14.174, 28.899], [-8.518, 15.01, 24.171], [-8.517, 15.012, 22.438], [-7.071, 14.176, 21.946], [-2.734, 8.331, 25.422], [-2.735, 10.001, 26.672], [-2.735, 10.0, 28.406], [-1.289, 9.166, 28.899], [-2.734, 10.001, 24.171], [-2.733, 10.002, 22.437], [-1.287, 9.167, 21.946], [-4.18, 10.836, 25.422], [-4.181, 12.505, 26.672], [-4.181, 12.505, 28.406], [-2.735, 11.67, 28.899], [-4.18, 12.506, 24.171], [-4.179, 12.506, 22.438], [-2.733, 11.672, 21.945], [-5.626, 13.34, 25.422], [-5.627, 15.009, 26.672], [-5.627, 15.009, 28.406], [-4.181, 14.174, 28.899], [-5.626, 15.01, 24.171], [-5.624, 15.011, 22.438], [-4.179, 14.176, 21.946], [-7.072, 15.845, 25.422], [-7.072, 17.514, 26.672], [-7.073, 17.514, 28.406], [-5.627, 16.679, 28.899], [-7.072, 17.514, 24.171], [-7.07, 17.516, 22.438], [-5.624, 16.68, 21.946], [-1.947, 6.689, 18.383], [-4.336, 4.179, 18.374], [-0.956, 3.36, 18.373], [-6.744, 1.663, 18.37], [-3.366, 0.857, 18.382], [-0.005, 0.008, 18.363], [-5.783, -1.666, 18.363], [-2.42, -2.501, 18.371], [-4.811, -5.018, 18.373], [-8.676, 1.113, 15.692], [-3.856, 6.122, 15.692], [-7.712, -2.226, 15.692], [-6.266, 3.618, 15.692], [-2.892, 2.783, 15.692], [-6.748, -5.565, 15.692], [-5.302, 0.278, 15.692], [-1.928, -0.556, 15.692], [-4.338, -3.061, 15.692], [-8.194, 3.061, 12.764], [-3.374, 8.07, 12.764], [-7.23, -0.278, 12.764], [-5.784, 5.565, 12.764], [-2.41, 4.731, 12.764], [-6.266, -3.618, 12.764], [-4.82, 2.226, 12.764], [-1.446, 1.391, 12.764], [-3.856, -1.113, 12.764], [-4.82, -5.009, 9.828], [-7.23, -7.513, 9.828], [-6.748, 1.67, 9.828], [-2.41, -2.504, 9.828], [-1.928, 6.678, 9.828], [-5.784, -1.67, 9.828], [-4.338, 4.174, 9.828], [-0.964, 3.339, 9.828], [-3.374, 0.835, 9.828], [-4.338, -3.061, 7.159], [-6.748, -5.565, 7.159], [-6.266, 3.618, 7.159], [-1.928, -0.556, 7.159], [-8.676, 1.113, 7.159], [-5.302, 0.278, 7.159], [-3.856, 6.122, 7.159], [-7.712, -2.226, 7.159], [-2.892, 2.783, 7.159]]}}], "run_times": ["starting structure from the learned potential PET-MAD, 2 runs (127 to 136 atoms): 114 s each on 16 vCPUs (AMD EPYC).", "r²SCAN+rVV10 relaxation in our DFT code, 2 runs (127 to 136 atoms): 187 to 302 s each on 60 vCPUs (AMD EPYC).", "r²SCAN+rVV10 single point in our DFT code, 2 runs (127 to 136 atoms): 203 to 222 s each on 60 vCPUs (AMD EPYC).", "r²SCAN+rVV10 single points on the whole and its two parts in our DFT code, 2 runs (127 to 136 atoms): 77 to 111 s each on 60 vCPUs (AMD EPYC)."]}